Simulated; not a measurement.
{"formula": "Sr2CaAs2", "space_group": "P-3m1", "property": "spin–orbit splittings at the band edges", "method": {"name": "r²SCAN with spin–orbit coupling", "program": "dft", "known_error": "In our tests on 11 semiconductors with no atom heavier than tellurium, r²SCAN's split-off energies were typically 5% under the measured ones (in Carrier and Wei, arXiv:cond-mat/0403409), while its gaps are usually too narrow, and its spin splittings have had only one test against measurement (Sakano et al., arXiv:1205.3005)."}, "notes": ["The bands, and so the gap, were made self-consistent with spin–orbit coupling, with no atom moved.", "The crystal has an inversion, which with time reversal keeps every level twofold, so no band's spins are split."], "caution": "The crystal's structure or ground state is in some doubt; see the notes after the results.", "values": {"r²SCAN_gap_without_the_coupling_eV": 0.83, "r²SCAN_gap_with_the_coupling_eV": 0.83, "valence_top_at": "Γ", "conduction_bottom_at": "K", "valence_spin_splitting_meV": 0, "valence_spin_splitting_coefficient_α_eV_Å": 0, "conduction_spin_splitting_meV": 0, "conduction_spin_splitting_coefficient_α_eV_Å": 0}, "structure": {"cell": {"a": 5.145, "c": 6.673}, "sites": [["Sr", "2d", "1/3", "2/3", 0.3082], ["Ca", "1a", 0, 0, 0], ["As", "2d", "1/3", "2/3", 0.792]], "relaxed_in": "r²SCAN+rVV10", "starting_structure": "a guess, made by putting other elements into another crystal's structure, and relaxing or resizing it with learned potentials"}, "ground_state": {"method": "r²SCAN+rVV10", "program": "dft", "energy_above_hull_meV_per_atom": 80, "magnetic_order": "none"}, "notes_on_the_results": {"notes": ["Without the coupling, neither edge is a threefold level that lies clear of the other bands, so no split-off energy is given.", "The remaining notes are on the crystal's structure and ground state.", "Another structure of this formula, one from Alexandria in space group Ibam, lies 24 meV per atom below the crystal.", "At its size, the gap in r²SCAN+rVV10 is typically 20 to 40% too narrow, by our tests, and can be under half the real one."]}, "run_times": {"this_property": ["r²SCAN single point, 2 runs (5 atoms): 5 s (72 k-points) and 8 s (288 k-points) on 4 vCPUs (AMD EPYC).", "r²SCAN single point with band energies, 2 runs (5 atoms, 144 k-points): 9 s (bands at 8 k-points) and 12 s (bands at 99 k-points) on 4 vCPUs (AMD EPYC).", "r²SCAN+SOC single point with band energies (5 atoms, 108 k-points, with a search for the band edges over many further k-points): 7 s on 16 vCPUs (AMD EPYC).", "Together these used 4.1 vCPU-minutes."]}}